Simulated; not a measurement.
{"formula": "MgSc2SnO6", "space_group": "R3", "property": "Seebeck coefficient against doping and temperature", "of": {"carriers": "holes"}, "method": {"name": "Boltzmann equation at a constant relaxation time, on r²SCAN's bands with spin–orbit coupling", "program": "The DFT code and BoltzTraP2 26.3.1", "known_error": "In our only tests with gaps over 1 eV in r²SCAN, on three oxides and TiCoSb, whose gaps reach 2.2 eV, it fell short of all 14 measured coefficients, typically by a third."}, "notes": ["BoltzTraP2 interpolated the bands from 118 k-points that symmetry leaves distinct, and misses further points near the edges by about 2 meV.", "Each mass is that of one parabolic band with as many holes and the same conductivity or Seebeck coefficient.", "The values without an axis are for grains of all orientations side by side.", "While one sign of carrier conducts, the coefficient depends on how the relaxation time changes with energy, and not on its length. The second set of values has scattering in proportion to the density of states, which in doped crystals missed measurements by more, nearly always falling short, and sometimes had the wrong sign.", "Doping only moves the Fermi level in the static crystal's bands, which is crude at 10²¹ per cm³. Phonon drag and polarons are left out, and whether the crystal can be so doped or so heated isn't calculated.", "The remaining notes are on the crystal's structure and ground state.", "The gap in r²SCAN is typically 20 to 30% too narrow, by our tests."], "caution": "Some of these results are doubtful; see the notes after them.", "structure": {"cell": {"a": 5.295, "c": 14.203}, "sites": [["Mg", "3a", 0, 0, 0], ["Sc", "3a", 0, 0, 0.2128], ["Sc", "3a", 0, 0, 0.7119], ["Sn", "3a", 0, 0, 0.5037], ["O", "9b", 0.0024, 0.704, 0.6043], ["O", "9b", 0.009, 0.3074, 0.1055]], "relaxed_in": "r²SCAN", "starting_structure": "a calculated one from the Alexandria database"}, "values": {"net_doping_per_cm3": [1e+18, 1e+19, 1e+20, 1e+21], "seebeck_coefficient_microvolt_per_K": {"300 K": [822, 624, 426, 230], "600 K": [877, 678, 480, 281], "900 K": [904, 705, 507, 308]}, "seebeck_coefficient_with_scattering_by_density_of_states_microvolt_per_K": {"300 K": [746, 548, 352, 173], "600 K": [848, 650, 452, 257], "900 K": [892, 694, 495, 298]}, "seebeck_coefficient_by_axis_microvolt_per_K": {"a": {"300 K": [814, 615, 417, 222], "600 K": [870, 671, 473, 274], "900 K": [899, 701, 502, 304]}, "c": {"300 K": [841, 643, 444, 248], "600 K": [890, 691, 493, 294], "900 K": [911, 713, 515, 316]}}, "conductivity_over_relaxation_time_1e18_per_ohm_m_s": {"300 K": [0.0058, 0.058, 0.58, 5.5], "600 K": [0.0038, 0.038, 0.38, 3.7], "900 K": [0.0028, 0.028, 0.28, 2.8]}, "conductivity_over_relaxation_time_by_axis_1e18_per_ohm_m_s": {"a": {"300 K": [0.0061, 0.061, 0.6, 5.7], "600 K": [0.0038, 0.038, 0.37, 3.6], "900 K": [0.0027, 0.027, 0.27, 2.6]}, "c": {"300 K": [0.0052, 0.052, 0.52, 5.1], "600 K": [0.0039, 0.039, 0.39, 3.8], "900 K": [0.0031, 0.031, 0.31, 3.0]}}, "fermi_level_below_the_valence_band_top_eV": {"300 K": [-0.18, -0.12, -0.06, 0.0], "600 K": [-0.43, -0.31, -0.19, -0.07], "900 K": [-0.69, -0.51, -0.33, -0.15]}, "conductivity_mass_in_electron_masses": {"300 K": [4.9, 4.9, 4.9, 5.2], "600 K": [7.4, 7.4, 7.4, 7.7], "900 K": [9.9, 9.9, 10, 10]}, "seebeck_mass_in_electron_masses": {"300 K": [13, 13, 13, 12], "600 K": [9.7, 9.7, 9.7, 9.4], "900 K": [8.0, 8.0, 8.0, 7.8]}, "highest_power_factor_over_relaxation_time_1e10_W_per_m_K2_s": {"300 K": 29, "600 K": 29, "900 K": 26}, "doping_at_that_power_factor_per_cm3": {"300 K": 1e+21, "600 K": 1e+21, "900 K": 1e+21}, "seebeck_coefficient_at_that_power_factor_microvolt_per_K": {"300 K": 230, "600 K": 281, "900 K": 308}, "gap_of_these_bands_eV": 4.54}, "ground_state": {"method": "r²SCAN", "program": "dft", "energy_above_hull_meV_per_atom": 41, "magnetic_order": "none"}, "notes_on_the_results": {"notes": ["The bands have a gap of 4.54 eV, against a gap of 4.55 eV without spin–orbit coupling.", "Within 0.3 eV of their top, the valence bands have maxima at Γ (one valley), at a point near k = (0.58, −0.27, 0.11) (6 valleys, 0.02 eV lower), at Γ (one valley, 0.02 eV lower), at a point near k = (0.57, −0.2, 0.56) (6 valleys, 0.10 eV lower) and further off at other points. Here k is in the reciprocal axes of the conventional cell. Valleys with a barrier of under 15 meV between them count as one.", "The highest power factor is sought among the dopings of 10¹⁷ to 10²¹ per cm³ that give the coefficient the carriers' own sign, and leave the Fermi level within 0.5 eV of the gap. At 300, 600 and 900 K it is still rising at one of those limits."]}, "run_times": {"this_property": ["r²SCAN+SOC single point with band energies, 2 runs (10 atoms, 98 k-points): 11 s (bands at 83 k-points) and 32 s (bands at 60 k-points) on 16 vCPUs.", "r²SCAN+SOC single point with band energies (10 atoms, 98 k-points, bands at 3 k-points): 17 s on 4 vCPUs (Intel Xeon).", "BoltzTraP2, band interpolation and Boltzmann transport (10 atoms, 22 bands, 118 irreducible k-points): 14 s on 4 vCPUs (AMD EPYC).", "BoltzTraP2, band interpolation and search for valleys (10 atoms, 22 bands, 118 irreducible k-points): 4 s on 4 vCPUs (AMD EPYC).", "Together these used 14 vCPU-minutes."]}}